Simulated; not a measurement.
{"formula": "TaS3", "space_group": "P2_1/m", "property": "electric field gradients and quadrupole couplings", "method": {"name": "r²SCAN+rVV10", "program": "dft", "known_error": "In our tests on 74 crystals, 83 quadrupole couplings of various elements lay typically 10% from the measured ones, and within 25% four times in five, though small ones can be far off."}, "notes": ["The gradients are for atoms at rest. Vzz is the tensor's principal value of largest size. A coupling is the size of eQVzz/h, for the isotope's tabulated quadrupole moment Q (Stone, IAEA, INDC(NDS)-0833, 2021). A site's number counts its element's sites in the structure's order.", "Spin–orbit coupling is left out, which can move the gradients at and beside Ta. In our tests it moved some heavy elements' by next to nothing, and Bi's in Bi₂Se₃ by over half."], "caution": "Some of these results are doubtful; see the notes after them.", "values": {"sites": {"Ta1": {"Vzz_1e21_V_per_m2": -6.85, "asymmetry": 0.26, "isotope": "181Ta", "quadrupole_coupling_size_MHz": 525, "highest_NQR_line_MHz": 112}, "Ta2": {"Vzz_1e21_V_per_m2": -7.62, "asymmetry": 0.1, "isotope": "181Ta", "quadrupole_coupling_size_MHz": 584, "highest_NQR_line_MHz": 125}, "Ta3": {"Vzz_1e21_V_per_m2": -17.8, "asymmetry": 0.57, "isotope": "181Ta", "quadrupole_coupling_size_MHz": 1362, "highest_NQR_line_MHz": 282}, "S1": {"Vzz_1e21_V_per_m2": -2.3, "asymmetry": 0.6, "Vzz_axis": "along b", "isotope": "33S", "quadrupole_coupling_size_MHz": 3.86, "highest_NQR_line_MHz": 2.04}, "S2": {"Vzz_1e21_V_per_m2": -5.97, "asymmetry": 0.78, "Vzz_axis": "at 73° to its shortest bond (to Ta)", "isotope": "33S", "quadrupole_coupling_size_MHz": 10.0, "highest_NQR_line_MHz": 5.49}, "S3": {"Vzz_1e21_V_per_m2": 2.06, "asymmetry": 0.8, "Vzz_axis": "towards a neighbouring Ta", "isotope": "33S", "quadrupole_coupling_size_MHz": 3.46, "highest_NQR_line_MHz": 1.91}, "S4": {"Vzz_1e21_V_per_m2": -4.88, "asymmetry": 0.12, "Vzz_axis": "at 90° to its shortest bond (to Ta)", "isotope": "33S", "quadrupole_coupling_size_MHz": 8.2, "highest_NQR_line_MHz": 4.11}, "S5": {"Vzz_1e21_V_per_m2": -3.65, "asymmetry": 0.97, "isotope": "33S", "quadrupole_coupling_size_MHz": 6.12, "highest_NQR_line_MHz": 3.51}, "S6": {"Vzz_1e21_V_per_m2": 21.7, "asymmetry": 0.09, "Vzz_axis": "towards a neighbouring S", "isotope": "33S", "quadrupole_coupling_size_MHz": 36.4, "highest_NQR_line_MHz": 18.2}, "S7": {"Vzz_1e21_V_per_m2": 20.3, "asymmetry": 0.08, "Vzz_axis": "towards a neighbouring S", "isotope": "33S", "quadrupole_coupling_size_MHz": 34.0, "highest_NQR_line_MHz": 17.0}, "S8": {"Vzz_1e21_V_per_m2": 16.9, "asymmetry": 0.12, "Vzz_axis": "towards a neighbouring S", "isotope": "33S", "quadrupole_coupling_size_MHz": 28.3, "highest_NQR_line_MHz": 14.2}, "S9": {"Vzz_1e21_V_per_m2": 13.5, "asymmetry": 0.16, "Vzz_axis": "towards a neighbouring S", "isotope": "33S", "quadrupole_coupling_size_MHz": 22.7, "highest_NQR_line_MHz": 11.4}}}, "structure": {"cell": {"a": 9.56, "b": 3.349, "c": 14.738, "beta": 107.66}, "sites": [["Ta", "2e", 0.024, 0.25, 0.3815], ["Ta", "2e", 0.339, 0.25, 0.0409], ["Ta", "2e", 0.3947, 0.25, 0.7023], ["S", "2e", 0.1265, 0.25, 0.5642], ["S", "2e", 0.4051, 0.25, 0.2238], ["S", "2e", 0.4612, 0.25, 0.9062], ["S", "2e", 0.5845, 0.25, 0.4158], ["S", "2e", 0.7705, 0.25, 0.2536], ["S", "2e", 0.7718, 0.25, 0.5997], ["S", "2e", 0.8251, 0.25, 0.0693], ["S", "2e", 0.8398, 0.25, 0.9315], ["S", "2e", 0.9344, 0.25, 0.7343]], "relaxed_in": "r²SCAN+rVV10", "starting_structure": "a measured one from the Crystallography Open Database"}, "ground_state": {"method": "r²SCAN+rVV10", "program": "dft", "energy_above_hull_meV_per_atom": 0, "magnetic_order": "none"}, "notes_on_the_results": {"notes": ["By Löwdin's projections, S6's p orbital along the axis of Vzz holds 1.04 electrons, and the two across it 1.54 each on average; S7's p orbital along the axis of Vzz holds 1.07 electrons, and the two across it 1.56 each on average; S8's p orbital along the axis of Vzz holds 1.12 electrons, and the two across it 1.55 each on average. These counts move charge from anions to cations, so they compare only between sites with like neighbours, and to about 0.03 electron. They can explain a change of tens of percent in a gradient, but no smaller one.", "At Ta1, Ta2 and Ta3, a coarser mesh of k-points may change the gradient by up to a quarter, or by 0.04 × 10²¹ V/m² where it is small.", "Where the asymmetry is near 1, Vzz's sign and axis say little."]}, "run_times": {"this_property": ["r²SCAN+rVV10 single point with electric field gradients, 2 runs (24 atoms): 19 s (216 k-points) and 32 s (480 k-points) on 16 vCPUs (AMD EPYC).", "r²SCAN+rVV10 single point (24 atoms, 216 k-points): 34 s on 16 vCPUs (AMD EPYC).", "Together these used 23 vCPU-minutes."]}}